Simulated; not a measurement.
{"molecule": "Rh(CO)(PMe3)", "what": "How carbonyl(trimethylphosphine)rhodium ionises, takes up an electron and breaks into ions, in the gas", "formula": "C4H9OPRh", "ligands": {"CO": "carbonyl", "PMe3": "trimethylphosphine"}, "about": "Each species is calculated as one molecule in vacuum, in its lowest form found. Molecules are chosen to fill series, and some have never been made.", "series": ["The ions of M(CO)(PMe3), in the gas", "The ions of Rh(CO)L (L neutral), in the gas", "Ions by the loss of CO from M(CO)(PMe3), in the gas", "Ions by the loss of CO from Rh(CO)L (L neutral), in the gas", "Ions by the loss of PMe3 from M(CO)(PMe3), in the gas", "Ions by the loss of L from Rh(CO)L (L neutral), in the gas"], "method": {"program": "PySCF 2.15.1, with density fitting. Our own code converges most of its orbitals, by direct minimisation, moves the atoms, and does some of its sums in a faster order.", "structures": "Relaxed in ωB97X-D3(BJ) and def2-TZVP (def2-SVP on C and H past 12 atoms), with core potentials beyond Kr, and with diffuse s and p functions for an anion. Differences of its forces gave the harmonic vibrations. Hirshfeld's charges and spins rest on spherical, spin-restricted Hartree–Fock atoms in their ground configurations, with fractional fillings.", "search": "A neutral's shapes, conformers and spins were searched with the learned potential OrbMol-v2, and then with DFT. Each ion was relaxed in its likely spins, first in def2-SVP, from the neutral's structure, from forms that the potential proposed and, with up to 8 atoms, from stretched and bent ones. It's the lowest form that any start reached, even if its bonds changed. Other isomers weren't searched for, and may lie lower.", "energies": "Differences of single points on those structures, with all electrons and scalar relativity (X2C), in x2c-TZVPPall with diffuse s, p and d functions (on H, x2c-TZVPall with a diffuse s). Each electronic state is the lowest found in ωB97X-D3(BJ), and the other methods start from it. Open shells are unrestricted, and so is a singlet where that was found to lower it. The main method is ωB97M-V, whose VV10 term is added after convergence, and B2GP-PLYP is a double hybrid. Each species has the spin that is lowest in ωB97M-V, unless all three other functionals put another lower. PBE0, and r²SCAN more so, tend to spread a hole or an extra electron too widely, which makes such ions too stable. An anion counts only if it holds its electron, in ωB97M-V and at its own structure, since the energy of one that doesn't depends on the basis.", "CCSD(T)": "On BHandHLYP's determinant of the same state, in x2c-QZVPPall with diffuse s to f functions (on H, x2c-TZVPPall with diffuse s and p). The empty orbitals are cut to the natural ones with fillings over about 10⁻⁴, and MP2 adds the rest. The valence is correlated, with the outer core of groups 1 to 12 and the filled d shell of groups 13 and 14. It isn't extrapolated to a complete basis.", "shared_terms": "Every method's value includes the same spin–orbit shift, from two-component X2C with Boettger's screening, in a split-valence basis, with 30% exact and 70% non-collinear Slater exchange, whose spin part is scaled where a transition metal's spin would otherwise change. In tests that scaling itself lowered a state by up to 0.14 eV (2% of an ionisation energy), and which states had it isn't recorded. The shift can also miss much of a degenerate level's lowering, which matters most in small radicals of heavy metals. Adiabatic values and thresholds are for 0 K, with the same unscaled zero-point energies. Vertical ones have none. An affinity is positive where the anion lies below the neutral.", "neutrals_whose_search_was_refined_in_PBE0-D3(BJ)_in_dft": ["CO", "PMe3"]}, "checks_against_measurements": ["On 24 measured vertical ionisation energies of transition metals' compounds (d⁰ and d¹⁰ halides and oxides, metallocenes and two carbonyls), ωB97M-V is off by a mean of 0.22 eV (2.3%), which passes the limit of 5% that was set beforehand, as do its trends. It had no case like this one, so this counts as unchecked.", "On 23 measured adiabatic ionisation energies of transition metals' compounds (small oxides, carbonyls, Cp compounds and three monofluorides), ωB97M-V is off by a mean of 0.22 eV (2.9%), which passes the limit of 5% that was set beforehand, as do its trends. It had no case like this one, so this counts as unchecked.", "On 36 measured adiabatic electron affinities of transition metals' compounds (mostly oxides and carbonyls, with only two halides), ωB97M-V is off by a mean of 0.20 eV (9.8%), which passes the limit of 12% that was set beforehand, as do its trends. It had no case like this one, so this counts as unchecked.", "On 14 measured vertical detachment energies (two thirds of them of metal halides' closed-shell anions), ωB97M-V is off by a mean of 0.13 eV (2.7%), but that is too few to judge. It gave no value for 1 more. Its mean signed error is -2.0%, and its largest is 0.22 eV. Its differences between related molecules are 17% off, and 5 of the 5 that are clearly not zero have the right sign. The other methods' mean errors are PBE0-D3(BJ) 11.1% on 14, r²SCAN-D4 15.0% on 14, B2GP-PLYP-D3(BJ) 5.4% on 14, CCSD(T) 1.2% on 14.", "On 16 measured thresholds of dissociative ionisation (of halomethanes, three hydrides and three carbonyls), ωB97M-V is off by a mean of 0.25 eV (2.1%), which passes the limit of 3% that was set beforehand, as do its trends. It had no case like this one, so this counts as unchecked.", "Vertical affinities and the other thresholds have no check of their own."], "check_of_the_search": "120 of these molecules, of up to 25 atoms, were drawn at random and calculated again from other starts, with twice the search. Of 63 main-group ones, 59 kept their ionisation energies and adiabatic affinity within 0.05 eV (about 0.5% of an ionisation energy), and in 1 a value changed by over 0.2 eV or only one search found the ion. Of 57 with a transition metal, 54 kept their ionisation energies and adiabatic affinity within 0.05 eV (about 0.5% of an ionisation energy), and in none a value changed by over 0.2 eV or only one search found the ion.", "check_in_a_second_code": "Psi4 1.11 repeated ωB97M-V's single points for 56 small molecules drawn at random, from its own first guess and with no search for the electronic state. Of 99 adiabatic ionisation energies and affinities, 88 agree within 0.02 eV (about 0.2% of an ionisation energy, or 1% of an affinity), and 9 differ by over 0.1 eV. In 8 of those Psi4's total energies are the higher, as they would be if it stopped in a higher state. The median difference is 0.3 meV. ", "doubts": ["Some of these results are doubtful; see the notes after them."], "ionisation": {"vertical_ionisation_energy": {"eV": {"ωB97M-V": 6.73, "PBE0-D3(BJ)": 6.65, "r²SCAN-D4": 6.71, "B2GP-PLYP-D3(BJ)": 6.95, "CCSD(T)": 6.87}, "agreement": "They agree on its sign, and span 0.30 eV (4% of ωB97M-V's).", "of_which_eV": {"spin–orbit": 0.01}}, "adiabatic_ionisation_energy": {"eV": {"ωB97M-V": 6.17, "PBE0-D3(BJ)": 6.04, "r²SCAN-D4": 5.95, "B2GP-PLYP-D3(BJ)": 6.12, "CCSD(T)": 6.13}, "agreement": "They agree on its sign, and span 0.22 eV (4% of ωB97M-V's).", "of_which_eV": {"zero-point": 0.03, "spin–orbit": 0.08}}, "the_ion's_relaxation_from_the_neutral's_structure_in_ωB97M-V_eV": -0.67, "the_orbital_that_is_emptied_in_ωB97M-V": {"percent_on": {"Rh 4d": 54, "Rh 5s": 36, "P 3p": 4}, "rms_radius_Å": 1.6, "without_that_electron_it_is_a": "triplet"}}, "attachment": {"vertical_electron_affinity": {"eV": {"ωB97M-V": 0.42, "PBE0-D3(BJ)": 0.65, "r²SCAN-D4": 0.86, "B2GP-PLYP-D3(BJ)": 1.12, "CCSD(T)": 0.9}, "agreement": "They agree on its sign, and span 0.70 eV (167% of ωB97M-V's).", "of_which_eV": {"spin–orbit": -0.08}}, "adiabatic_electron_affinity": {"eV": {"ωB97M-V": 0.78, "PBE0-D3(BJ)": 1.03, "r²SCAN-D4": 1.33, "B2GP-PLYP-D3(BJ)": 1.53, "CCSD(T)": 1.26}, "agreement": "They agree on its sign, and span 0.75 eV (96% of ωB97M-V's).", "of_which_eV": {"zero-point": 0.04, "spin–orbit": -0.08}}, "anion's_vertical_detachment_energy": {"eV": {"ωB97M-V": 1.41, "PBE0-D3(BJ)": 1.52, "r²SCAN-D4": 1.71, "B2GP-PLYP-D3(BJ)": 2.12, "CCSD(T)": 1.86}, "agreement": "They agree on its sign, and span 0.71 eV (50% of ωB97M-V's).", "of_which_eV": {"spin–orbit": -0.03}}, "the_ion's_relaxation_from_the_neutral's_structure_in_ωB97M-V_eV": -0.32, "the_extra_electron's_orbital_in_the_relaxed_anion_in_ωB97M-V": {"percent_on": {"Rh 4d": 65, "Rh 5s": 21, "C 2s": 4}, "rms_radius_Å": 1.6, "without_that_electron_it_is_a": "doublet"}}, "breaking": {"a_threshold_is": "The least energy that an electron has to bring, for two parts at rest in their lowest forms. An ion can appear later than that, since no barrier or rate of breaking is calculated, and attachment happens only at the molecule's resonances, which aren't calculated either. A negative threshold means that the step gives out energy. To break a bond into neutrals or an ion pair, an electron usually has to excite the molecule first, which can take several eV more than the energy given. Only the breaks that are listed were calculated, and another, such as one within a ligand or the loss of H2 or HX, may need less.", "breaks": [{"parts": [{"species": "Rh(PMe3)", "name": "(trimethylphosphine)rhodium", "spins": {"Rh(PMe3)": "doublet", "Rh(PMe3)⁺": "triplet", "Rh(PMe3)⁻": "singlet"}, "in_ωB97M-V_eV": {"adiabatic ionisation energy": 6.09, "adiabatic electron affinity": -0.02}}, {"species": "CO", "name": "carbon monoxide", "spins": {"CO": "singlet", "CO⁺": "doublet"}, "in_ωB97M-V_eV": {"adiabatic ionisation energy": 14.21}, "notes": ["No form of CO⁻ was found that holds its electron and lies less than 1 eV above CO, in ωB97X-D3(BJ) and without zero-point energy."]}], "thresholds": [{"bond dissociation energy at 0 K": "Rh(CO)(PMe3) → Rh(PMe3) + CO", "eV": {"ωB97M-V": 1.63, "PBE0-D3(BJ)": 1.9, "r²SCAN-D4": 2.05, "B2GP-PLYP-D3(BJ)": 1.9, "CCSD(T)": 1.78}, "agreement": "They agree on its sign, and span 0.42 eV (26% of ωB97M-V's).", "of_which_eV": {"zero-point": -0.07, "spin–orbit": 0.01}}, {"dissociative ionisation": "e⁻ + Rh(CO)(PMe3) → Rh(PMe3)⁺ + CO + 2 e⁻", "eV": {"ωB97M-V": 7.73, "PBE0-D3(BJ)": 7.9, "r²SCAN-D4": 8.13, "B2GP-PLYP-D3(BJ)": 8.18, "CCSD(T)": 8.04}, "agreement": "They agree on its sign, and span 0.45 eV (6% of ωB97M-V's).", "of_which_eV": {"zero-point": -0.06, "spin–orbit": 0.02}, "dissociation_energy_of_Rh(CO)(PMe3)⁺_into_these_in_ωB97M-V_eV": 1.56}, {"dissociative ionisation": "e⁻ + Rh(CO)(PMe3) → Rh(PMe3) + CO⁺ + 2 e⁻", "eV": {"ωB97M-V": 15.85, "PBE0-D3(BJ)": 15.88, "r²SCAN-D4": 15.88, "B2GP-PLYP-D3(BJ)": 15.93, "CCSD(T)": 15.78}, "agreement": "They agree on its sign, and span 0.15 eV (1% of ωB97M-V's).", "of_which_eV": {"zero-point": -0.06, "spin–orbit": 0.01}, "dissociation_energy_of_Rh(CO)(PMe3)⁺_into_these_in_ωB97M-V_eV": 9.68}, {"dissociative attachment": "e⁻ + Rh(CO)(PMe3) → Rh(PMe3)⁻ + CO", "eV": {"ωB97M-V": 1.65, "PBE0-D3(BJ)": 1.68, "r²SCAN-D4": 1.58, "B2GP-PLYP-D3(BJ)": 1.28, "CCSD(T)": 1.2}, "agreement": "They agree on its sign, and span 0.48 eV (29% of ωB97M-V's).", "of_which_eV": {"zero-point": -0.1, "spin–orbit": 0.08}, "dissociation_energy_of_Rh(CO)(PMe3)⁻_into_these_in_ωB97M-V_eV": 2.43}, {"ion pair": "e⁻ + Rh(CO)(PMe3) → Rh(PMe3)⁻ + CO⁺ + e⁻", "eV": {"ωB97M-V": 15.87, "PBE0-D3(BJ)": 15.66, "r²SCAN-D4": 15.41, "B2GP-PLYP-D3(BJ)": 15.31, "CCSD(T)": 15.2}, "agreement": "They agree on its sign, and span 0.67 eV (4% of ωB97M-V's).", "of_which_eV": {"zero-point": -0.1, "spin–orbit": 0.08}}]}, {"parts": [{"species": "Rh(CO)", "name": "carbonylrhodium", "spins": {"Rh(CO)": "doublet", "Rh(CO)⁺": "triplet", "Rh(CO)⁻": "singlet"}, "in_ωB97M-V_eV": {"adiabatic ionisation energy": 7.68, "adiabatic electron affinity": 0.85}}, {"species": "PMe3", "name": "trimethylphosphine", "spins": {"PMe3": "singlet", "PMe3⁺": "doublet"}, "in_ωB97M-V_eV": {"adiabatic ionisation energy": 7.79}, "notes": ["No form of PMe3⁻ was found that holds its electron and lies less than 1 eV above PMe3, in ωB97X-D3(BJ) and without zero-point energy."]}], "thresholds": [{"bond dissociation energy at 0 K": "Rh(CO)(PMe3) → Rh(CO) + PMe3", "eV": {"ωB97M-V": 1.7, "PBE0-D3(BJ)": 1.86, "r²SCAN-D4": 1.92, "B2GP-PLYP-D3(BJ)": 1.99, "CCSD(T)": 1.91}, "agreement": "They agree on its sign, and span 0.29 eV (17% of ωB97M-V's).", "of_which_eV": {"zero-point": -0.05, "spin–orbit": 0.0}}, {"dissociative ionisation": "e⁻ + Rh(CO)(PMe3) → Rh(CO)⁺ + PMe3 + 2 e⁻", "eV": {"ωB97M-V": 9.39, "PBE0-D3(BJ)": 9.66, "r²SCAN-D4": 9.86, "B2GP-PLYP-D3(BJ)": 9.96, "CCSD(T)": 9.77}, "agreement": "They agree on its sign, and span 0.57 eV (6% of ωB97M-V's).", "of_which_eV": {"zero-point": -0.05, "spin–orbit": 0.01}, "dissociation_energy_of_Rh(CO)(PMe3)⁺_into_these_in_ωB97M-V_eV": 3.22}, {"dissociative ionisation": "e⁻ + Rh(CO)(PMe3) → Rh(CO) + PMe3⁺ + 2 e⁻", "eV": {"ωB97M-V": 9.5, "PBE0-D3(BJ)": 9.44, "r²SCAN-D4": 9.43, "B2GP-PLYP-D3(BJ)": 9.67, "CCSD(T)": 9.75}, "agreement": "They agree on its sign, and span 0.32 eV (3% of ωB97M-V's).", "of_which_eV": {"zero-point": -0.07, "spin–orbit": 0.0}, "dissociation_energy_of_Rh(CO)(PMe3)⁺_into_these_in_ωB97M-V_eV": 3.33}, {"dissociative attachment": "e⁻ + Rh(CO)(PMe3) → Rh(CO)⁻ + PMe3", "eV": {"ωB97M-V": 0.85, "PBE0-D3(BJ)": 0.69, "r²SCAN-D4": 0.51, "B2GP-PLYP-D3(BJ)": 0.4, "CCSD(T)": 0.44}, "agreement": "They agree on its sign, and span 0.45 eV (53% of ωB97M-V's).", "of_which_eV": {"zero-point": -0.05, "spin–orbit": 0.09}, "dissociation_energy_of_Rh(CO)(PMe3)⁻_into_these_in_ωB97M-V_eV": 1.63}, {"ion pair": "e⁻ + Rh(CO)(PMe3) → Rh(CO)⁻ + PMe3⁺ + e⁻", "eV": {"ωB97M-V": 8.64, "PBE0-D3(BJ)": 8.27, "r²SCAN-D4": 8.02, "B2GP-PLYP-D3(BJ)": 8.08, "CCSD(T)": 8.29}, "agreement": "They agree on its sign, and span 0.62 eV (7% of ωB97M-V's).", "of_which_eV": {"zero-point": -0.06, "spin–orbit": 0.09}}]}], "notes": ["In ωB97M-V the lowest dissociative ionisation here is e⁻ + Rh(CO)(PMe3) → Rh(PMe3)⁺ + CO + 2 e⁻, at 7.73 eV. It's the lowest in the other methods too.", "In ωB97M-V the lowest dissociative attachment here is e⁻ + Rh(CO)(PMe3) → Rh(CO)⁻ + PMe3, at 0.85 eV. It's the lowest in the other methods too."]}, "structures": [{"species": "Rh(CO)(PMe3)", "spin": "doublet", "⟨S²⟩_in_ωB97M-V": 0.75, "starts_relaxed": {"by the learned potential": 24, "by DFT": 2}, "in_ωB97X-D3(BJ)": {"parts": [{"part": "Rh", "count": 1, "Hirshfeld_charge_e": -0.1, "Hirshfeld_spin": 1.02}, {"part": "CO", "count": 1, "distances_Å": {"Rh–C": 1.899}, "Hirshfeld_charge_e": -0.11, "Hirshfeld_spin": -0.03}, {"part": "PMe3", "count": 1, "distances_Å": {"Rh–P": 2.339}, "Hirshfeld_charge_e": 0.21, "Hirshfeld_spin": 0.01}], "angles_degrees": {"C–Rh–P": [179]}, "zero_point_energy_eV": 3.343, "atoms_Å": "Rh 0.000 0.000 0.000; C -0.610 1.773 0.303; O -0.987 2.837 0.488; C 1.654 -2.977 0.986; P 0.701 -2.202 -0.362; C 1.784 -2.478 -1.804; C -0.626 -3.422 -0.642; H 1.937 -4.012 0.737; H 2.562 -2.387 1.176; H 1.050 -2.976 1.905; H 1.265 -2.149 -2.716; H 2.695 -1.873 -1.695; H 2.061 -3.539 -1.904; H -0.218 -4.432 -0.803; H -1.298 -3.434 0.228; H -1.216 -3.122 -1.521"}}, {"species": "Rh(CO)(PMe3)⁺", "spin": "singlet", "spins_relaxed": ["singlet", "triplet"], "electronic_energies_of_other_low_spins_over_this_one_eV": {"triplet": {"ωB97M-V": 0.45, "PBE0-D3(BJ)": 0.57, "r²SCAN-D4": 0.77, "B2GP-PLYP-D3(BJ)": 0.8}}, "starts_relaxed": {"by the learned potential": 36, "by DFT": 3}, "in_ωB97X-D3(BJ)": {"parts": [{"part": "Rh", "count": 1, "Hirshfeld_charge_e": 0.34}, {"part": "CO", "count": 1, "distances_Å": {"Rh–C": 1.816}, "Hirshfeld_charge_e": 0.06}, {"part": "PMe3", "count": 1, "distances_Å": {"Rh–P": 2.184}, "Hirshfeld_charge_e": 0.6}], "angles_degrees": {"C–Rh–P": [87]}, "zero_point_energy_eV": 3.377, "atoms_Å": "Rh 0.000 0.000 0.000; C -0.538 -0.889 -1.489; O -0.871 -1.460 -2.415; C 1.127 -1.586 2.495; P 0.471 -1.955 0.853; C 1.731 -2.895 -0.023; C -0.936 -3.055 1.078; H 1.392 -2.527 3.003; H 2.032 -0.966 2.416; H 0.372 -1.063 3.102; H 1.356 -3.190 -1.014; H 2.632 -2.280 -0.154; H 1.984 -3.801 0.549; H -0.619 -3.958 1.622; H -1.724 -2.542 1.646; H -1.339 -3.350 0.099"}}, {"species": "Rh(CO)(PMe3)⁻", "spin": "singlet", "spins_relaxed": ["singlet", "triplet"], "starts_relaxed": {"by the learned potential": 22, "by DFT": 4}, "in_ωB97X-D3(BJ)": {"parts": [{"part": "Rh", "count": 1, "Hirshfeld_charge_e": -0.29}, {"part": "CO", "count": 1, "distances_Å": {"Rh–C": 1.812}, "Hirshfeld_charge_e": -0.47}, {"part": "PMe3", "count": 1, "distances_Å": {"Rh–P": 2.171}, "Hirshfeld_charge_e": -0.24}], "angles_degrees": {"C–Rh–P": [121]}, "zero_point_energy_eV": 3.307, "atoms_Å": "Rh 0.000 0.000 0.000; C -0.256 -0.989 -1.497; O -0.558 -1.284 -2.599; C -2.328 2.377 -0.365; P -0.548 2.100 0.046; C 0.209 3.047 -1.348; C -0.409 3.452 1.328; H -2.572 1.775 -1.253; H -2.950 2.014 0.467; H -2.558 3.441 -0.557; H 0.061 2.472 -2.273; H -0.226 4.057 -1.459; H 1.293 3.133 -1.177; H 0.651 3.569 1.608; H -0.961 3.144 2.231; H -0.800 4.427 0.981"}}], "notes_on_the_results": {"doubts": ["ωB97M-V is 0.67 eV from CCSD(T) for e⁻ + Rh(CO)(PMe3) → Rh(PMe3)⁻ + CO⁺ + e⁻ (and over 0.35 eV for the anion's vertical detachment energy, the adiabatic electron affinity, the vertical electron affinity and 4 more thresholds), so the main value is unsure."]}, "run_times": ["search over shapes, conformers and spins, with the learned potential OrbMol-v2, 3 runs (3 to 16 atoms): 13 to 31 s each on 4 vCPUs (AMD EPYC).", "ωB97X-D3(BJ) relaxations of a neutral species, with its vibrations, and its single points in four functionals and with spin–orbit coupling, and its ions at that structure, its Hartree–Fock orbitals and its dipole in small fields, in PySCF, 2 runs (14 to 16 atoms): 1,160 to 2,192 s each on 8 vCPUs (Intel Xeon).", "CCSD(T) in a quadruple-zeta basis, in PySCF, 6 runs (16 atoms): 861 to 8,186 s each on 32 vCPUs (AMD EPYC, Intel Xeon).", "search over the ions' shapes, conformers and spins, with the learned potential OrbMol-v2, 4 runs (3 to 16 atoms): 18 to 94 s each on 4 vCPUs (AMD EPYC).", "ωB97X-D3(BJ) relaxations of a cation, with its vibrations, and its single points in four functionals and with spin–orbit coupling, in PySCF, 2 runs (14 to 16 atoms): 591 to 851 s each on 8 vCPUs (AMD EPYC, Intel Xeon).", "ωB97X-D3(BJ) relaxations of an anion, with its vibrations, and its single points in four functionals and with spin–orbit coupling, in PySCF, 2 runs (14 to 16 atoms): 1,041 to 1,451 s each on 8 vCPUs (AMD EPYC).", "CCSD(T) in a quadruple-zeta basis, in PySCF, 5 runs (14 atoms): 579 to 3,507 s each on 16 vCPUs (AMD EPYC, Intel Xeon).", "ωB97X-D3(BJ) relaxations of a neutral species, with its vibrations, and its single points in four functionals and with spin–orbit coupling, and its ions at that structure, its Hartree–Fock orbitals and its dipole in small fields, in PySCF, 3 runs (2 to 13 atoms): 21 to 331 s each on 4 vCPUs (AMD EPYC).", "CCSD(T) in a quadruple-zeta basis, in PySCF, 2 runs (2 atoms): 7 to 11 s each on 4 vCPUs (AMD EPYC).", "ωB97X-D3(BJ) relaxations of a cation, with its vibrations, and its single points in four functionals and with spin–orbit coupling, in PySCF, 3 runs (2 to 13 atoms): 26 to 298 s each on 4 vCPUs (AMD EPYC).", "ωB97X-D3(BJ) relaxations of an anion, in PySCF, 2 runs (2 to 13 atoms): 14 to 48 s each on 4 vCPUs (AMD EPYC).", "CCSD(T) in a quadruple-zeta basis, in PySCF, 8 runs (3 to 13 atoms): 57 to 280 s each on 8 vCPUs (AMD EPYC, Intel Xeon).", "ωB97X-D3(BJ) relaxations of an anion, with its vibrations, and its single points in four functionals and with spin–orbit coupling, in PySCF (3 atoms): 273 s on 4 vCPUs (AMD EPYC)."]}